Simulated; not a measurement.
{"title": "Mg dissolved in Ni₃Si", "series": ["Guests in Ni₃Si, between the sites", "Guests in Ni₃Si, on the Ni site", "Guests in Ni₃Si, on the Si site", "Mg in silicides, between the sites", "Mg in silicides, on a metal's site", "Mg in silicides, on a non-metal's site"], "method": "Plane-wave PAW DFT in our DFT code, in a neutral periodic cell of the ideal crystal, of fixed size, at 0 K, with no zero-point energy or spin–orbit coupling. The learned potential PET-MAD-S 1.6 proposed starting structures, and gives none of the values. r²SCAN relaxed them with quicker settings: a 2×2×2 k-mesh, a smearing of 0.2 eV, coarser grids, larger cores for a host's late metals, and plane waves that fade out around 390 eV. r²SCAN's energies are single points at those structures, on a 7×7×7 mesh (interpolated from a coarser one) with that cutoff at 510 eV and a search for lower electronic and magnetic states, and are extrapolated from a smearing of 0.1 eV to none. PBEsol, RPBE and optB86b-vdW gave single points on the coarse mesh, with spin only where r²SCAN has moments and with those structures stretched to each one's own lattice, and take r²SCAN's correction for the mesh.", "definitions": "A solution energy is that of putting one guest atom in the crystal, and is positive where that costs energy. The guest comes from hexagonal close-packed Mg. A removed host atom goes to a reservoir at either of two limits. Each is where the host meets that pure element (face-centred cubic Ni; diamond-cubic Si) or, if that comes first, where the other element's vacancies cost nothing. Each method has its own limits, which are named as in r²SCAN. These are outer bounds, which ignore antisites, the host's other compounds and any that the guest would form. A relaxation volume is by how much the defect would swell a free crystal, from the cell's pressure. The strain energy is roughly what that swelling would take off the solution energy, and hasn't been taken off. A route's highest saddle includes the making of any vacancy, and so is its activation energy in equilibrium, along its easiest direction. Routes and sites that aren't listed aren't compared, and may be lower.", "known_errors": "These solution energies haven't been checked against measurements. Interstitials' barriers in compounds haven't been checked against measurements. In compounds, activation energies were on average 51% off the measured ones, and 9 of 10 were too high. That misses our mark for the values. In tests, a final mesh 1.6 times as dense moved 9 solution energies by 0.03 eV on average (0.9% of their size, and 0.06 eV at most). Cells of twice the size moved 15 solution energies by 0.05 eV on average (1.4% of their size, and 0.19 eV at most). VASP in our DFT code's place moved 9 solution energies by 0.01 eV on average (0.3% of their size, and 0.03 eV at most).", "doubts": ["Some of these results are doubtful; see the notes after them."], "host": {"name": "Ni₃Si", "structure": "Cu₃Au type", "space_group": "Pm-3m (221)", "r²SCAN lattice constants, Å": [3.464, 3.464, 3.464], "r²SCAN bulk modulus, GPa": 240, "supercell": "108 sites, at least 10.39 Å from their images", "formation energy, eV per atom": {"r²SCAN": -0.43, "PBEsol": -0.53, "RPBE": -0.43, "optB86b-vdW": -0.45}, "r²SCAN mean Bader charges, e": {"Ni": -0.16, "Si": 0.47}, "r²SCAN chemical potentials, in eV from the pure elements'": {"Ni-rich": {"Ni": 0.0, "Si": -1.74}, "Si-rich": {"Ni": -0.58, "Si": 0.0}}}, "sites": {"on the Ni site": {"solution energy, eV": {"against pure Ni": {"r²SCAN": 0.88, "PBEsol": 0.94, "RPBE": 0.77, "optB86b-vdW": 0.75}, "Ni-rich": {"r²SCAN": 0.88, "PBEsol": 0.94, "RPBE": 0.77, "optB86b-vdW": 0.75}, "Si-rich": {"r²SCAN": 0.3, "PBEsol": 0.24, "RPBE": 0.2, "optB86b-vdW": 0.15}}, "agreement": "r²SCAN, PBEsol, RPBE and optB86b-vdW put its value against pure Ni from 0.75 to 0.94 eV, a spread of 22% of r²SCAN's value.", "in r²SCAN": {"guest's nearest atoms' distances, Å": {"Ni": [2.47, 2.47, 2.47, 2.47, 2.47, 2.47, 2.47, 2.47], "Si": [2.6, 2.6, 2.6, 2.6]}, "guest's Bader charge, e": 1.6, "guest's Bader volume, Å³": 4.4, "guest's moment, μB": 0.0, "relaxation volume, Å³": 5.8, "those distances in the perfect crystal, Å": {"Si": [2.45, 2.45, 2.45, 2.45], "Ni": [2.45, 2.45, 2.45, 2.45, 2.45, 2.45, 2.45, 2.45]}, "guest's distance from the site, Å": 0.0, "largest move of a host atom, Å": 0.15, "strain energy of the fixed cell, eV": 0.02, "atoms around the guest (x y z from it, Å)": "Ni 0.00 1.76 1.73; Ni 0.00 1.76 -1.74; Ni 0.00 -1.76 1.74; Ni 1.76 0.00 -1.73; Ni -1.76 0.00 -1.74; Ni 0.00 -1.76 -1.74; Ni -1.76 0.00 1.74; Ni 1.76 0.00 1.74; Si -1.84 -1.84 0.00; Si 1.84 -1.84 0.00; Si -1.84 1.84 0.00; Si 1.84 1.84 0.00; Ni 0.00 0.00 -3.45; Ni 0.00 0.00 3.45; Ni -3.45 0.00 0.00; Ni 0.00 -3.45 0.00; Ni 3.45 0.00 0.00; Ni 0.00 3.46 0.00"}}, "on the Si site": {"solution energy, eV": {"against pure Si": {"r²SCAN": 1.65, "PBEsol": 1.93, "RPBE": 1.48, "optB86b-vdW": 1.53}, "Ni-rich": {"r²SCAN": -0.09, "PBEsol": -0.19, "RPBE": -0.23, "optB86b-vdW": -0.28}, "Si-rich": {"r²SCAN": 1.65, "PBEsol": 1.93, "RPBE": 1.48, "optB86b-vdW": 1.53}}, "agreement": "r²SCAN, PBEsol, RPBE and optB86b-vdW put its value against pure Si from 1.48 to 1.93 eV, a spread of 27% of r²SCAN's value.", "in r²SCAN": {"guest's nearest atoms' distances, Å": {"Ni": [2.51, 2.51, 2.51, 2.51, 2.51, 2.51, 2.51, 2.51, 2.51, 2.51, 2.51, 2.51]}, "guest's Bader charge, e": 1.59, "guest's Bader volume, Å³": 4.6, "guest's moment, μB": -0.02, "relaxation volume, Å³": 4.5, "those distances in the perfect crystal, Å": {"Ni": [2.45, 2.45, 2.45, 2.45, 2.45, 2.45, 2.45, 2.45, 2.45, 2.45, 2.45, 2.45]}, "guest's distance from the site, Å": 0.0, "largest move of a host atom, Å": 0.06, "strain energy of the fixed cell, eV": 0.01, "atoms around the guest (x y z from it, Å)": "Ni -1.78 -1.78 0.00; Ni 0.00 -1.78 1.78; Ni -1.78 0.00 1.78; Ni 1.78 -1.78 0.00; Ni 0.00 -1.78 -1.78; Ni 1.78 0.00 1.78; Ni -1.78 0.00 -1.78; Ni -1.78 1.78 0.00; Ni 0.00 1.78 1.78; Ni 1.78 0.00 -1.78; Ni 1.78 1.78 0.00; Ni 0.00 1.78 -1.78; Si 0.00 -3.42 0.00; Si -3.42 0.00 0.00; Si 0.00 0.00 3.42; Si 3.42 0.00 0.00; Si 0.00 0.00 -3.43; Si 0.00 3.43 0.00"}}, "added, as an interstitial": {"solution energy, eV": {"r²SCAN": 4.17, "PBEsol": 4.15, "RPBE": 3.51, "optB86b-vdW": 3.65}, "agreement": "r²SCAN, PBEsol, RPBE and optB86b-vdW put it from 3.51 to 4.17 eV, a spread of 16% of r²SCAN's value.", "in r²SCAN": {"form": "The guest is on a site of Ni, 0.12 Å from its centre. Empty or shared site: Ni (2.3 Å from the guest). An atom of Ni (2.5 Å from the guest) lies off the sites, 2.05 Å from an atom of Ni. An atom of Ni (2.5 Å from the guest) lies off the sites, 2.05 Å from an atom of Ni.", "guest's nearest atoms' distances, Å": {"Ni": [2.51, 2.51, 2.52, 2.52, 2.53, 2.54, 2.55, 2.55, 2.55], "Si": [2.65, 2.65, 2.65, 2.65]}, "guest's Bader charge, e": 1.61, "guest's Bader volume, Å³": 4.5, "guest's moment, μB": -0.01, "relaxation volume, Å³": 24.4, "atoms around the guest (x y z from it, Å)": "Ni -1.65 0.00 1.89; Ni 1.86 0.00 -1.69; Ni -1.67 -1.86 0.38; Ni -1.67 1.86 0.38; Ni 1.83 -1.75 0.07; Ni 1.83 1.75 0.07; Ni 1.79 0.00 1.81; Ni -1.63 1.02 -1.67; Ni -1.63 -1.02 -1.67; Si 0.32 -1.94 -1.77; Si 0.32 1.94 -1.77; Si 0.10 -1.83 1.92; Si 0.10 1.83 1.92; Ni -3.30 0.00 0.02; Ni 0.05 0.00 -3.32; Ni 0.10 -3.47 0.08; Ni 0.10 3.47 0.08", "strain energy of the fixed cell, eV": 0.4}}}, "compared": {"Ni-rich": {"lowest of these sites": {"r²SCAN": "Si site", "PBEsol": "Si site", "RPBE": "Si site", "optB86b-vdW": "Si site"}, "each route's highest saddle over the guest on its lowest site, eV": {"as an interstitial": {"r²SCAN": 6.05, "PBEsol": 6.08, "RPBE": 5.35, "optB86b-vdW": 5.58}, "by Ni vacancies": {"r²SCAN": 3.54, "PBEsol": 3.81, "RPBE": 3.2, "optB86b-vdW": 3.44}}, "lowest of these routes": {"r²SCAN": "by Ni vacancies", "PBEsol": "by Ni vacancies", "RPBE": "by Ni vacancies", "optB86b-vdW": "by Ni vacancies"}}, "Si-rich": {"lowest of these sites": {"r²SCAN": "Ni site", "PBEsol": "Ni site", "RPBE": "Ni site", "optB86b-vdW": "Ni site"}, "each route's highest saddle over the guest on its lowest site, eV": {"as an interstitial": {"r²SCAN": 5.66, "PBEsol": 5.65, "RPBE": 4.93, "optB86b-vdW": 5.16}, "by Ni vacancies": {"r²SCAN": 1.99, "PBEsol": 1.97, "RPBE": 1.64, "optB86b-vdW": 1.82}}, "lowest of these routes": {"r²SCAN": "by Ni vacancies", "PBEsol": "by Ni vacancies", "RPBE": "by Ni vacancies", "optB86b-vdW": "by Ni vacancies"}}}, "notes_on_the_results": {"doubts": ["The route by Ni vacancies has doubts, which its own record lists."]}, "run_times": ["r²SCAN relaxation of the perfect supercell, in our DFT code (108 atoms): 38 s on 16 vCPUs (AMD EPYC).", "r²SCAN single points at the full cutoff, on the fine mesh with a search for lower electronic states, and on the coarse mesh, in our DFT code, 6 runs (108 to 109 atoms): 50 to 80 s each on one H100.", "single points in PBEsol, RPBE, optB86b-vdW, in our DFT code, 4 runs (108 to 109 atoms): 18 to 35 s each on one H100.", "relaxations of a reference crystal or molecule in each functional, in our DFT code, 8 runs (1 to 8 atoms): 6 to 20 s each on 8 vCPUs (AMD EPYC).", "a search for single sites' forms with the learned potential PET-MAD-S 1.6, which only proposes structures, 2 runs (108 atoms): 67 to 83 s each on 4 vCPUs (AMD EPYC).", "r²SCAN relaxations of one site, in our DFT code, 2 runs (108 atoms): 58 to 81 s each on 8 vCPUs (AMD EPYC 9755, Intel Xeon Platinum 8488C).", "a search for forms and paths with the learned potential PET-MAD-S 1.6, which only proposes structures (109 atoms): 2,602 s on 8 vCPUs (AMD EPYC).", "a stretch of the search for the lowest path, which is many r²SCAN relaxations and elastic bands, in our DFT code (109 atoms): 909 s on one H100."]}